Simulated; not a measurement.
{"formula": "Y2Au4ZnIn", "space_group": "P4/mmm", "property": "electric field gradients and quadrupole couplings", "method": {"name": "r²SCAN", "program": "dft", "known_error": "In our tests on 74 crystals, 83 quadrupole couplings of various elements lay typically 10% from the measured ones, and within 25% four times in five, though small ones can be far off."}, "notes": ["Spin–orbit coupling is left out, which can move the gradients at and beside Au and In. In our tests it moved some heavy elements' by next to nothing, and Bi's in Bi₂Se₃ by over half."], "caution": "Some of these results are doubtful; see the notes after them.", "structure": {"cell": {"a": 4.864, "c": 6.852}, "sites": [["Y", "1a", 0, 0, 0], ["Y", "1d", 0.5, 0.5, 0.5], ["Au", "4i", 0, 0.5, 0.2615], ["Zn", "1b", 0, 0, 0.5], ["In", "1c", 0.5, 0.5, 0]], "relaxed_in": "r²SCAN", "starting_structure": "a calculated one from the Open Quantum Materials Database"}, "values": {"sites": null}, "ground_state": {"method": "r²SCAN", "program": "dft", "energy_above_hull_meV_per_atom": 41, "magnetic_order": "none"}, "notes_on_the_results": {"notes": ["The gradients are for atoms at rest. Vzz is the tensor's principal value of largest size, in 10²¹ V/m², and η its asymmetry. C_Q is the size of eQVzz/h, for ¹⁹⁷Au, which has spin 3/2 and Q = +547 mb (Stone, IAEA, INDC(NDS)-0833, 2021). A site's number counts its element's sites in the structure's order. None is given as a value, since a gradient at Au didn't settle.", "The gradient at Au didn't settle, since its Vzz of about −0.98 changes by 0.31 on a coarser mesh of k-points.", "Vzz at other sites: Y1 −1.00, Y2 +1.28, Zn +0.25, In under 0.005 in size.", "At another element's site that isn't called unsure, a coarser mesh of k-points may change the gradient by up to a quarter, or by 0.04 × 10²¹ V/m² where it is small."]}, "run_times": {"this_property": ["r²SCAN single point with electric field gradients (8 atoms, 2,304 k-points, 800 eV cutoff): 33 s on 16 vCPUs (AMD EPYC).", "r²SCAN single point with electric field gradients (8 atoms, 1,210 k-points, 800 eV cutoff): 1.7 min on 4 vCPUs (Intel Xeon).", "Together these used 16 vCPU-minutes."]}}